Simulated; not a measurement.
{"formula": "BaPt", "space_group": "P6_3/mmc", "property": "phonon-limited electrical resistivity", "method": {"name": "Harmonic phonons and their coupling to the electrons by linear response in r²SCAN, without spin–orbit coupling, and then the Boltzmann equation, whose result our own script scales to the converged plasma energy", "program": "dft", "known_error": "In our tests it gave 0.35 to 1.6 times the measured resistivities of 37 compounds, and typically 0.85 times."}, "notes": ["The mesh of phonons stands for a supercell 15 Å wide. The electrons' smearing of 0.4 eV, with which the phonons were calculated, can hide a weak charge-density wave. For the sums over the Fermi surface, the phonons and their coupling were interpolated onto a much denser mesh.", "The resistivity that is given without an axis is the inverse of the conductivity's mean over directions, the mean free path is a mean too, and the plasma energy a root mean square.", "Spin–orbit coupling is left out, which may matter with Pt.", "In our tests on 20 superconductors, λ in r²SCAN was typically 1.5 times the value inferred from experiment."], "caution": "Some of these results are doubtful; see the notes after them.", "values": {"resistivity_300K_microohm_cm": 28, "resistivity_by_axis_300K_microohm_cm": {"a": 29, "c": 26}, "resistivity_rise_300K_percent_per_K": 0.34, "resistivity_77K_microohm_cm": 6.4, "resistivity_of_8nm_wire_along_best_of_three_axes_300K_microohm_cm": 61, "current_weighted_mean_free_path_300K_nm": 19, "drude_lifetime_300K_fs": 32, "electronic_thermal_conductivity_by_wiedemann_franz_300K_W_per_m_K": 26, "plasma_energy_eV": 2.3, "plasma_energy_by_axis_eV": {"a": 2.2, "c": 2.5}, "root_mean_square_fermi_speed_1e6_m_per_s": 0.53, "states_of_both_spins_at_fermi_level_per_eV_per_atom": 0.23, "electron_phonon_coupling_lambda": 0.13, "transport_electron_phonon_coupling": 0.13, "phonon_energy_below_which_half_of_the_transport_coupling_lies_meV": 7.4, "phonon_energy_below_which_half_of_the_resistivity_at_77K_lies_meV": 7.2}, "structure": {"cell": {"a": 5.082, "c": 5.452}, "sites": [["Ba", "2c", "1/3", "2/3", 0.25], ["Pt", "2a", 0, 0, 0]], "relaxed_in": "r²SCAN", "starting_structure": "a measured one from the Crystallography Open Database"}, "ground_state": {"method": "r²SCAN", "program": "dft", "energy_above_hull_meV_per_atom": 0, "magnetic_order": "none"}, "notes_on_the_results": {"notes": ["The density of states is averaged over much less than 0.1 eV, and a mean over that range differs from it.", "In μΩ cm, the resistivity is 1207 times the transport coupling, λ_tr, over the square of the plasma energy in eV, times 0.99 for how fully 300 K excites the phonons, and times 0.98 for the rest: the current favours the states that scatter least, and the bands change within kT of the Fermi level. The rise with temperature and the value at 77 K are by Ziman's formula, which at 77 K lay 10 to 80% above the full Boltzmann equation in our tests.", "The wire is a square one along c, the best of three directions at right angles, whose walls scatter every electron diffusely. Wires in other directions may differ: in our two tests on cubic metals, they gave up to 7% more in NiAl, and about twice as much in ReO₃.", "The mean free path isn't scaled to the converged plasma energy, and its convergence with the mesh for the Fermi surface wasn't checked. With an eighth of the points on the mesh for the Fermi surface, the resistivity comes out 2% higher, and changes by up to 4% along single directions, and the wire's differs by 1%. The full mesh's density of states is within 3% of the converged one. The phonons' own mesh wasn't refined. The phonons were calculated directly at none of the wavevectors that would double the primitive cell, so an instability there could be missed.", "The remaining notes are on the crystal's structure and ground state.", "Learned potentials relaxed some other structures of this formula and put them higher, and DFT didn't calculate them, so one may still be lower."]}, "run_times": {"this_property": ["r²SCAN single point (4 atoms, 5×5×5 k-mesh): 4 s on 4 vCPUs (AMD EPYC).", "r²SCAN relaxation (4 atoms, 448 k-points, 4 steps): 8 s on 4 vCPUs (AMD EPYC).", "r²SCAN relaxation (4 atoms, 2,028 k-points, 4 steps): 8 s on 16 vCPUs (Intel Xeon).", "r²SCAN DFPT electron–phonon coupling with its ground state, Boltzmann resistivity and Eliashberg equations (4 atoms, 6×6×6 k-mesh, 3×3×3 q-mesh, 16×16×16 fine k- and q-mesh): 9.1 min on 16 vCPUs (Intel Xeon).", "Together these used 2.5 vCPU-hours."]}}